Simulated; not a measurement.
{"formula": "K6HfF12", "space_group": "R-3", "property": "band gap", "method": {"name": "HSE06, without phonons or spin–orbit coupling", "program": "dft", "known_error": "In our tests HSE06 and r²SCAN disagreed on which magnets are half-metals, as on Co₂MnSi and Co₂FeSi, and we have no test of one spin's gap against measurement."}, "notes": ["HSE06 exaggerates a metal's splitting of the spins, and can make a half-metal of one that really has no such gap, or no moments.", "The calculation keeps the crystal's symmetry, so it could miss a gap that needs orbitals or charges to order, or atoms to pair.", "The remaining notes are on the crystal's structure and ground state.", "r²SCAN can give a metal moments that are too large, or that the real one lacks, and can choose the wrong order."], "caution": "The crystal's structure or ground state is in some doubt; see the notes after the results.", "structure": {"cell": {"a": 11.059, "c": 10.359}, "sites": [["K", "18f", 0.0715, 0.2639, 0.6495], ["Hf", "3a", 0, 0, 0], ["F", "18f", 0.0458, 0.1694, 0.8938], ["F", "18f", 0.0697, 0.2509, 0.3942]], "relaxed_in": "r²SCAN", "starting_structure": "a calculated one from the Alexandria database"}, "values": {"band_gap_eV": 0.0, "gap_of_one_spin_eV": 8.89, "sizes_of_the_largest_moments_within_atomic_spheres_μB": {"F": 0.34}}, "ground_state": {"method": "r²SCAN", "program": "dft", "energy_above_hull_meV_per_atom": 74, "band_gap_eV": 0.0, "band_gap_with_spin_orbit_eV": 0.0, "magnetic_order": "ferromagnetic", "kind_of_order_is_decided_in_this_method": false}, "notes_on_the_results": {"notes": ["It is a half-metal in HSE06: the majority spin has a gap of 8.89 eV, with the Fermi level about 2.8 eV above the gap's lower edge.", "In r²SCAN it is a half-metal too.", "The remaining notes are on the crystal's structure and ground state.", "The magnetic order is undecided, since the lowest states are too close to rank with confidence.", "The ground state's Fermi level lies less than 0.1 eV above a gap of about 1.1 eV, with 1 electron between them for every 19 atoms, and less than 0.1 eV below a gap of about 5.9 eV, with 2 holes between them for every 19 atoms. The crystal's carriers and moments are those of holes in its anions' p bands. A functional without exact exchange spreads such holes too far, and so can a hybrid on the same symmetric structure. A real crystal would probably trap them, on single anions or in bonds between two, and not be a magnetic metal."]}, "run_times": {"this_property": ["HSE06 single point with band energies (19 atoms, 54 k-points, bands at 4 k-points, spin-polarised): 3.1 min on 16 vCPUs (Intel Xeon)."]}}